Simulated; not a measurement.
{"formula": "SbTeSe", "space_group": "C2/m", "property": "surface energy and work function", "of": {"face": "(2 0 -1)", "termination": "SbTeSe, with SbTeSe at 2.59 Å beneath it as cut"}, "method": {"name": "r²SCAN+rVV10 on a slab", "program": "dft", "known_error": "In our r²SCAN tests, work functions were 0.2 eV too low on average and up to 0.7 (37 faces of 16 crystals), and five elements' mean surface energies within 21% of measurement; compounds' are untested."}, "notes": ["The surface stress is rough: in our test on one face of a metal, it went from 0.8 to 1.9 N/m with the mesh and the thickness.", "Layers, chains or molecules can stay where the learned potential left them, with forces under the limit, so the outer atoms' moves are unsure.", "The cut breaks only long contacts, 6.4 Sb–Te (3.37 Å) per nm², for the two new faces together.", "The slab is bare and stoichiometric. A learned potential (PET-OMat) chose its cut and starting positions, from which r²SCAN+rVV10 relaxed it. A reconstruction may have been missed, and no other thickness was tried.", "The values leave out spin–orbit coupling."], "caution": "Some of these results are doubtful; see the notes after them.", "values": {"surface_energy_J_per_m2": 0.22, "work_function_eV": null, "tensile_surface_stress_averaged_over_directions_N_per_m": -0.2, "outer_atoms_move_out_from_slab_middle_A": {"Sb": 0.02, "Te": -0.03, "Se": -0.01}}, "structure": {"cell": {"a": 14.282, "b": 4.186, "c": 6.737, "beta": 114.72}, "sites": [["Sb", "4i", 0.2295, 0, 0.2387], ["Te", "4i", 0.4181, 0, 0.0624], ["Se", "4i", 0.1349, 0, 0.4889]], "relaxed_in": "r²SCAN+rVV10", "starting_structure": "a calculated one from the Alexandria database", "slab": {"atoms": 18, "thickness_A": 17.5, "surface_cell": {"a": 4.19, "b": 7.78, "gamma": 74.4}}}, "ground_state": {"method": "r²SCAN+rVV10", "program": "dft", "energy_above_hull_meV_per_atom": 48, "magnetic_order": "none"}, "notes_on_the_results": {"notes": ["The crystal has next to no gap, but the slab has one of 0.44 eV, and its Fermi level is taken at the middle of that. So its levels are unreliable, and aren't given as values.", "The remaining notes are on the crystal's structure and ground state.", "The ground state's bands, in r²SCAN+rVV10, touch or overlap only slightly, and that functional can close a real gap."]}, "run_times": {"this_property": ["The learned potential PET-OMat, first guess at the structure, which DFT may not use (6 atoms): 8 s on 4 vCPUs (AMD EPYC).", "The learned potential PET-OMat, screening and relaxations of candidate slabs, 3 runs (at most 128 atoms): from 72 s (1 face) to 2.8 min (14 faces) on 16 vCPUs (AMD EPYC), summing to 5.3 min.", "r²SCAN+rVV10 relaxation in a fixed cell, 4 runs (cell with vacuum): from 30 s (18 atoms, 45 k-points, 5 steps) to 2.7 min (36 atoms, 25 k-points, 9 steps) on 16 vCPUs (AMD EPYC), summing to 6.5 min.", "r²SCAN+rVV10 single point, 7 runs: from 21 s (6 atoms, 1,170 k-points) to 2.2 min (36 atoms, 56 k-points, cell with vacuum) on 16 vCPUs (AMD EPYC), summing to 6.4 min.", "r²SCAN+rVV10 single point with band energies (18 atoms, 91 k-points, bands at 32 k-points, cell with vacuum): 44 s on 16 vCPUs (AMD EPYC).", "Together these used 5.0 vCPU-hours.", "These runs were for 4 cuts of its faces together."]}}